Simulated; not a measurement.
{"formula": "SrCo(AsO4)(OH)", "space_group": "P2_12_12_1", "property": "surface energy and band edges", "of": {"face": "(1 1 0)", "termination": "O, with O at 0.71 Å, Sr at 0.99 Å and AsO2 at 1.28 Å beneath it as cut"}, "method": {"name": "r²SCAN+U (U = 2.3 eV on Co) on a slab, with HSE06 for the band edges that are marked so", "program": "dft", "known_error": "Magnets with a gap are untested, and on ten faces of other crystals ionisation energies were on average 0.8 eV too low in r²SCAN and 0.4 eV off in HSE06, and up to 1.7 and 1.1 too low. No slab in those tests had a U."}, "notes": ["The slab was started in the crystal's magnetic order, and no other was tried at the face.", "The moments are sizes, for each element's outermost atoms, however deep those lie. Each is within a sphere whose radius is about 0.4 of its atom's shortest bond, so a change in that bond at the face changes the value by that alone.", "The cut isn't flat, but goes round some atoms.", "The cut breaks 11.1 Sr–O (2.63 to 2.71 Å) and 6.7 Co–O (1.98 to 2.25 Å) bonds per nm², besides 2.2 H···O (1.80 Å) hydrogen bonds, for the two new faces together.", "The slab is bare and stoichiometric. A learned potential (PET-OMat) chose its cut and starting positions, from which r²SCAN+U relaxed it, with its middle held. A reconstruction may have been missed.", "The remaining notes are on the crystal's structure and ground state.", "In our tests on oxides, the gap in r²SCAN with a U missed measured ones by 0.5 eV on average, and was about as often too wide as too narrow.", "r²SCAN+U can choose the wrong magnetic order, or give one to a crystal that really has none."], "caution": "Some of these results are doubtful; see the notes after them.", "structure": {"cell": {"a": 6.054, "b": 7.617, "c": 9.223}, "sites": [["Sr", "4a", 0.0264, 0.1358, 0.1675], ["Co", "4a", 0.2434, 0.2582, 0.5062], ["H", "4a", 0.0102, 0.9946, 0.4889], ["As", "4a", 0.0131, 0.6168, 0.6867], ["O", "4a", 0.0033, 0.104, 0.4344], ["O", "4a", 0.0088, 0.9408, 0.9284], ["O", "4a", 0.0673, 0.7876, 0.5751], ["O", "4a", 0.2293, 0.1414, 0.7224], ["O", "4a", 0.2377, 0.6053, 0.797]], "relaxed_in": "r²SCAN+U (U = 2.3 eV on Co)", "starting_structure": "a calculated one from the Materials Project", "slab": {"atoms": 180, "thickness_A": 23.7, "surface_cell": {"a": 9.22, "b": 9.73, "gamma": 90.0}}}, "values": {"surface_energy_J_per_m2": 0.83, "ionisation_energy_eV": 6.33, "electron_affinity_eV": 3.19, "ionisation_energy_hse06_eV": 6.93, "electron_affinity_hse06_eV": 2.81, "gap_at_face_eV": 3.14, "tensile_surface_stress_averaged_over_directions_N_per_m": 0.5, "outer_atoms_move_out_from_slab_middle_A": {"O": -0.03}, "moment_within_spheres_of_topmost_atoms_μB": {"Co": 2.49}, "their_moment_within_spheres_in_the_crystal_μB": {"Co": 2.55}}, "ground_state": {"method": "r²SCAN+U", "program": "dft", "energy_above_hull_meV_per_atom": 0, "magnetic_order": "antiferromagnetic"}, "notes_on_the_results": {"notes": ["Relaxing moves H atoms by up to 1.4 Å, so the values are of a face that has rearranged, and may no longer end as it was cut.", "In HSE06 the crystal and the slab may have their open shells in different states, so its band edges are less sure.", "In the slab's middle, the orbitals that have a U started from the crystal's own filling. Near its faces they went on from a thinner slab's, which had started from that too. The free atoms were slightly shaken. Some or all of the outer Co ions ended in another filling than the crystal's. The outer ions' other fillings weren't searched, and one may lie lower."]}, "run_times": {"this_property": ["The learned potential PET-OMat, first guess at the structure, which DFT may not use (36 atoms): 11 s on 4 vCPUs (AMD EPYC).", "The learned potential PET-OMat, screening and relaxations of candidate slabs, 5 runs: from 10 s (at most 96 atoms) to 19 min (at most 200 atoms, 9 faces) on 16 vCPUs, summing to 30 min.", "r²SCAN+U relaxation in a fixed cell, 9 runs (spin-polarised): from 1.9 min (36 atoms, 36 k-points, 6 steps) to 11 min (180 atoms, 4 k-points, cell with vacuum, 7 steps) on 16 vCPUs (Intel Xeon), summing to 60 min.", "r²SCAN+U single point, 12 runs (spin-polarised): from 35 s (36 atoms, 36 k-points) to 13 min (180 atoms, 9 k-points, cell with vacuum) on 16 vCPUs (Intel Xeon), summing to 41 min.", "r²SCAN+U single point with band energies, 5 runs (spin-polarised): from 31 s (36 atoms, 18 k-points, bands at 1 k-point) to 20 min (180 atoms, 9 k-points, bands at 14 k-points, cell with vacuum) on 16 vCPUs (Intel Xeon), summing to 40 min.", "HSE06 single point with band energies (36 atoms, 18 k-points, bands at 3 k-points, spin-polarised): 5.8 min on 16 vCPUs (Intel Xeon).", "HSE06 single point, unfinished, 2 runs (72 atoms, 4 k-points, spin-polarised, cell with vacuum): 15 to 20 h each on 16 vCPUs (Intel Xeon).", "HSE06 single point (108 atoms, 4 k-points, spin-polarised, cell with vacuum): 7.0 h on 32 vCPUs (Intel Xeon).", "Together these used 832 vCPU-hours.", "These runs were for 3 cuts of its faces together."]}}